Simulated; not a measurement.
{"formula": "TiTa3Nb4", "space_group": "P4/mmm", "property": "electric field gradients and quadrupole couplings", "method": {"name": "r²SCAN", "program": "dft", "known_error": "In our tests on 74 crystals, none a known magnet or with a U, 83 quadrupole couplings lay typically 10% from the measured ones, but small ones can be far off, and in four salts with nearly degenerate d orbitals Fe's Mössbauer splittings were mostly 1.6 to 3 times too large."}, "notes": ["The gradients are for atoms at rest. Vzz is the tensor's principal value of largest size. A coupling is the size of eQVzz/h, for the isotope's tabulated quadrupole moment Q (Stone, IAEA, INDC(NDS)-0833, 2021). A site's number counts its element's sites in the structure's order.", "Spin–orbit coupling is left out, which can move the gradients at and beside Ta. In our tests it moved some heavy elements' by next to nothing, and Bi's in Bi₂Se₃ by over half.", "The gradients are those of the magnetic state, whose order, uneven filling of the orbitals or slight distortion can give a site a gradient or an asymmetry that the structure's symmetry forbids. Where it makes a site's atoms differ, the largest is given. An NQR line leaves out the hyperfine field of that order, which would split it.", "The remaining notes are on the crystal's structure and ground state.", "r²SCAN can give a metal moments that are too large, or that the real one lacks, and can choose the wrong order."], "caution": "Some of these results are doubtful; see the notes after them.", "values": {"sites": {"Ti": {"Vzz_1e21_V_per_m2": 0.35, "asymmetry": 0.0, "isotope": "49Ti", "quadrupole_coupling_size_MHz": 2.08, "highest_NQR_line_MHz": 0.446}, "Ta1": {"Vzz_1e21_V_per_m2": 3.81, "asymmetry": 0.0, "isotope": "181Ta", "quadrupole_coupling_size_MHz": 292, "highest_NQR_line_MHz": 62.5}, "Ta2": {"Vzz_1e21_V_per_m2": -2.53, "asymmetry": 0.0, "isotope": "181Ta", "quadrupole_coupling_size_MHz": 194, "highest_NQR_line_MHz": 41.5}, "Ta3": {"Vzz_1e21_V_per_m2": -2.6, "asymmetry": 0.0, "isotope": "181Ta", "quadrupole_coupling_size_MHz": 200, "highest_NQR_line_MHz": 42.8}, "Nb": {"Vzz_1e21_V_per_m2": 2.22, "asymmetry": 0.96, "Vzz_axis": "at right angles to c", "isotope": "93Nb", "quadrupole_coupling_size_MHz": 17.2, "highest_NQR_line_MHz": 2.63}}}, "structure": {"cell": {"a": 4.671, "c": 6.588}, "sites": [["Ti", "1a", 0, 0, 0], ["Ta", "1b", 0, 0, 0.5], ["Ta", "1c", 0.5, 0.5, 0], ["Ta", "1d", 0.5, 0.5, 0.5], ["Nb", "4i", 0, 0.5, 0.2518]], "relaxed_in": "r²SCAN", "starting_structure": "a calculated one from the Alexandria database"}, "ground_state": {"method": "r²SCAN", "program": "dft", "energy_above_hull_meV_per_atom": 33, "magnetic_order": "ferromagnetic"}, "notes_on_the_results": {"notes": ["By Löwdin's projections, Nb's d orbitals hold 4.43 electrons, and dxy + dx²−y² − (dxz + dyz)/2 − dz² is +0.03, with z along the axis of Vzz. These counts move charge from anions to cations, so they compare only between sites with like neighbours, and to about 0.03 electron. A positive imbalance makes Vzz more positive, but uneven p orbitals, which aren't counted, often outweigh it.", "At Ti, Ta1, Ta2 and Ta3, a coarser mesh of k-points may change the gradient by up to a quarter, or by 0.04 × 10²¹ V/m² where it is small.", "Where the asymmetry is near 1, Vzz's sign and axis say little."]}, "run_times": {"this_property": ["r²SCAN single point with electric field gradients, 2 runs (8 atoms, spin-polarised): 27 s (1,280 k-points) and 57 s (2,704 k-points) on 16 vCPUs (AMD EPYC).", "r²SCAN single point (8 atoms, 768 k-points, spin-polarised): 76 s on 4 vCPUs (AMD EPYC).", "Together these used 27 vCPU-minutes."]}}